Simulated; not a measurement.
{"series": "The intrinsic stacking fault on (1 1 1) in diamond-cubic C, by normal strain", "what_changes": "the normal strain", "about": "These values are gathered from the members' own records, and the series may have further members that aren't given here. A pair of members is compared in the methods that have both. The methods disagree on it if two put it in opposite orders, each by more than any stated margin, and it's otherwise too close to tell if one is within that margin. Signs are counted likewise. A percentage is null where the mean size is within the margin. Agreement between methods doesn't show that they're right.", "quantities": [{"quantity": "the fault's energy, in mJ/m²", "methods_and_checks": [{"for": ["−3% of normal strain", "+3% of normal strain"], "about": "r²SCAN relaxed a member in the DFT code, with plane waves and PAW, and any other functional is a single point on that structure, scaled to its own volume but for HSE06 and TASK. The strain lies along the normal, with the plane's lattice held. Every functional's energy is at r²SCAN's constant normal stress, and counts the work done against that, which is most of the strain's effect, so their agreement on it says little. Against measured intrinsic, I2 and single Shockley faults in 20 semiconductors, the median error was 10% (6 mJ/m²) in r²SCAN, 11% in HSE06, 18% in PBEsol and 29% in LDA. r²SCAN missed by a factor of 1.7 to 4.6 in ZnO, where it was low, and in GaN, InN, BeO, ZnS and ZnSe, where it was high. Other stackings' energies weren't checked. The effect of strain or of carriers hasn't been checked against measurements."}, {"for": ["none"], "about": "r²SCAN relaxed a member in the DFT code, with plane waves and PAW, and any other functional is a single point on that structure, scaled to its own volume but for HSE06 and TASK. Against measured intrinsic, I2 and single Shockley faults in 20 semiconductors, the median error was 10% (6 mJ/m²) in r²SCAN, 11% in HSE06, 18% in PBEsol and 29% in LDA. r²SCAN missed by a factor of 1.7 to 4.6 in ZnO, where it was low, and in GaN, InN, BeO, ZnS and ZnSe, where it was high. Other stackings' energies weren't checked."}], "members": [{"member": "−3% of normal strain", "r2SCAN": 548.0, "HSE06": 562.0, "PBEsol": 498.0, "LDA": 521.0}, {"member": "none", "r2SCAN": 296.0, "HSE06": 315.0, "PBEsol": 250.0, "LDA": 269.0}, {"member": "+3% of normal strain", "r2SCAN": 118.0, "HSE06": 140.0, "PBEsol": 76.2, "LDA": 91.0}], "agreement": {"margin": 2.0, "all methods": {"on_each_member's_sign": {"agree": 3, "disagree": 0}, "on_each_pair's_order": {"agree": 3, "disagree": 0}}, "HSE06 against r2SCAN": {"on_each_member's_sign": {"agree": 3, "disagree": 0}, "on_each_pair's_order": {"agree": 3, "disagree": 0}, "mean_difference": 18.3, "mean_absolute_difference_as_percent_of_the_mean_size": 5.7, "mean_absolute_difference_in_changes_between_members_as_percent_of_their_mean_size": 1.9}, "PBEsol against r2SCAN": {"on_each_member's_sign": {"agree": 3, "disagree": 0}, "on_each_pair's_order": {"agree": 3, "disagree": 0}, "mean_difference": -45.9, "mean_absolute_difference_as_percent_of_the_mean_size": 14.3, "mean_absolute_difference_in_changes_between_members_as_percent_of_their_mean_size": 1.9}, "LDA against r2SCAN": {"on_each_member's_sign": {"agree": 3, "disagree": 0}, "on_each_pair's_order": {"agree": 3, "disagree": 0}, "mean_difference": -27.0, "mean_absolute_difference_as_percent_of_the_mean_size": 8.4, "mean_absolute_difference_in_changes_between_members_as_percent_of_their_mean_size": 0.0}}}, {"quantity": "the narrowing of the gap in the repeated cell, in eV", "methods_and_checks": [{"for": ["−3% of normal strain", "+3% of normal strain"], "about": "Repeating the fault confines an edge that it doesn't bind, which lessens a narrowing or makes it negative. A lone fault has no such part. r²SCAN relaxed a member in the DFT code, with plane waves and PAW, and any other functional is a single point on that structure, scaled to its own volume but for HSE06 and TASK. Against 12 measured falls of an exciton's energy at stacking faults, HSE06's narrowing had a median error of 23% (0.03 eV). It was within 15% for six of seven faults in 4H-SiC and 78% too large for the (4,1) fault, and 31 to 52% too small in GaN, ZnO and GaAs. Other boundaries' levels weren't checked. Cells half as long again moved five narrowings by 0.02 eV (14%) on average, and more than doubled 3C-SiC's, which is polar. The effect of strain or of carriers hasn't been checked against measurements."}, {"for": ["none"], "about": "Repeating the fault confines an edge that it doesn't bind, which lessens a narrowing or makes it negative. A lone fault has no such part. r²SCAN relaxed a member in the DFT code, with plane waves and PAW, and any other functional is a single point on that structure, scaled to its own volume but for HSE06 and TASK. Against 12 measured falls of an exciton's energy at stacking faults, HSE06's narrowing had a median error of 23% (0.03 eV). It was within 15% for six of seven faults in 4H-SiC and 78% too large for the (4,1) fault, and 31 to 52% too small in GaN, ZnO and GaAs. Other boundaries' levels weren't checked. Cells half as long again moved five narrowings by 0.02 eV (14%) on average, and more than doubled 3C-SiC's, which is polar."}], "members": [{"member": "−3% of normal strain", "HSE06": -0.045, "r2SCAN": -0.048, "TASK": -0.053}, {"member": "none", "HSE06": 0.011, "r2SCAN": 0.012, "TASK": 0.011}, {"member": "+3% of normal strain", "HSE06": -0.021, "r2SCAN": 0.003, "TASK": 0.004}], "agreement": {"margin": 0.01, "all methods": {"on_each_member's_sign": {"agree": 2, "disagree": 0, "too_close_to_tell": 1}, "on_each_pair's_order": {"agree": 2, "disagree": 0, "too_close_to_tell": 1}}, "r2SCAN against HSE06": {"on_each_member's_sign": {"agree": 2, "disagree": 0, "too_close_to_tell": 1}, "on_each_pair's_order": {"agree": 2, "disagree": 0, "too_close_to_tell": 1}, "mean_difference": 0.00733, "mean_absolute_difference_as_percent_of_the_mean_size": 36.4, "mean_absolute_difference_in_changes_between_members_as_percent_of_their_mean_size": 48.2}, "TASK against HSE06": {"on_each_member's_sign": {"agree": 2, "disagree": 0, "too_close_to_tell": 1}, "on_each_pair's_order": {"agree": 2, "disagree": 0, "too_close_to_tell": 1}, "mean_difference": 0.00567, "mean_absolute_difference_as_percent_of_the_mean_size": 42.9, "mean_absolute_difference_in_changes_between_members_as_percent_of_their_mean_size": 58.9}}}]}